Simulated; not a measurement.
{"series": "A radical breaks one of a surface atom's bonds (the etchant: Cl; the atom's end groups: Cl₂; the atom's bonds to the solid: 2; the atom that the radical attacks: the reacting one; the earlier steps: 1 × Cl₂; the kind of bond: one to the solid)", "what_changes": "the surface and its site, and where an atom has unlike bonds the one that breaks", "about": "These values are gathered from the members' own records, and the series may have further members that aren't given here. A pair of members is compared in the methods that have both. The methods disagree on it if two put it in opposite orders, each by more than any stated margin, and it's otherwise too close to tell if one is within that margin. Signs are counted likewise. A percentage is null where the mean size is within the margin. Agreement between methods doesn't show that they're right.", "quantities": [{"quantity": "the barrier from the lowest earlier minimum on the surface to the saddle, in eV", "methods_and_checks": [{"for": ["Ge(100)-(2×1), with one Cl on each dimer atom; site 1; (*Ge)₂GeCl₂; bond to *Ge (a back bond)", "Si(100)-(2×1), with one Cl on each dimer atom; site 1; (*Si)₂SiCl₂; bond to *Si (a back bond)", "Si(111), with one Cl on each top Si atom; site 1; (*Si)₂SiCl₂; bond to *Si (a back bond)", "Si₀.₅Ge₀.₅(100)-(2×1), with one Cl on each dimer atom; site 1; (*Ge)(*Si)SiCl₂; bond to *Ge (a back bond)", "Si₀.₅Ge₀.₅(100)-(2×1), with one Cl on each dimer atom; site 1; (*Ge)(*Si)SiCl₂; bond to *Si (a back bond)", "Si₀.₅Ge₀.₅(100)-(2×1), with one Cl on each dimer atom; site 3; (*Ge)₂GeCl₂; bond to *Ge (a back bond)", "Si₀.₅Ge₀.₅(100)-(2×1), with one Cl on each dimer atom; site 4; (*Ge)₂SiCl₂; bond to *Ge (a back bond)", "Si₀.₅Ge₀.₅(100)-(2×1), with one Cl on each dimer atom; site 5; (*Ge)(*Si)GeCl₂; bond to *Ge (a back bond)", "Si₀.₅Ge₀.₅(100)-(2×1), with one Cl on each dimer atom; site 5; (*Ge)(*Si)GeCl₂; bond to *Si (a back bond)", "Si₀.₅Ge₀.₅(100)-(2×1), with one Cl on each dimer atom; site 6; (*Si)₂SiCl₂; bond to *Si (a back bond)"], "about": "Plane-wave PAW DFT on slabs in the DFT code, with no zero-point terms. A learned potential proposed the structures, r²SCAN+rVV10 converged them, and any other method is a single point on those. For five abstractions of H from silanes and germane by H or Br atoms in the gas, whose measured activation energies are 0.03 to 0.22 eV, r²SCAN+rVV10 and HSE06-D3(BJ) gave no barrier, and CCSD(T) on r²SCAN+rVV10's paths was 67% too low, so all missed our mark. The highest step of one atom's removal didn't predict the measured activation energies of eight whole etches of Si and SiO₂, and missed our mark. Three of those, all by halogens or their atoms, had a stage for which no path to a stable product was found, and the other five were off by 0.8 eV on average (about 80%). RPBE has no dispersion term, so can put a state that dispersion binds, as it does a large adsorbed molecule, far too high. The methods' agreement is therefore also counted without it. A value “on a cluster” is a hybrid's on the slab, corrected to the named method on a cluster that is cut from it, and so isn't independent of that hybrid's."}, {"for": ["Si₀.₅Ge₀.₅(100)-(2×1), with one Cl on each dimer atom; site 2; (*Si)₂GeCl₂; bond to *Si (a back bond)"], "about": "Plane-wave PAW DFT on slabs in the DFT code, with no zero-point terms. A learned potential proposed the structures, r²SCAN+rVV10 converged them, and any other method is a single point on those. For five abstractions of H from silanes and germane by H or Br atoms in the gas, whose measured activation energies are 0.03 to 0.22 eV, r²SCAN+rVV10 and HSE06-D3(BJ) gave no barrier, and CCSD(T) on r²SCAN+rVV10's paths was 67% too low, so all missed our mark. The highest step of one atom's removal didn't predict the measured activation energies of eight whole etches of Si and SiO₂, and missed our mark. Three of those, all by halogens or their atoms, had a stage for which no path to a stable product was found, and the other five were off by 0.8 eV on average (about 80%). RPBE has no dispersion term, so can put a state that dispersion binds, as it does a large adsorbed molecule, far too high. The methods' agreement is therefore also counted without it."}], "members": [{"member": "Ge(100)-(2×1), with one Cl on each dimer atom; site 1; (*Ge)₂GeCl₂; bond to *Ge (a back bond)", "note": "Its own record lists a doubt. Its layer is crowded, and the value includes that strain or its relief. Its path was found by leading the etchant in along one line, and a free one may react elsewhere first.", "r²SCAN+rVV10": 0.11, "HSE06-D3(BJ)": 0.19, "rev-vdW-DF2": 0.09, "RPBE": 0.4, "ωB97M-V on a cluster": 0.22}, {"member": "Si(100)-(2×1), with one Cl on each dimer atom; site 1; (*Si)₂SiCl₂; bond to *Si (a back bond)", "note": "Its own record lists a doubt. Its saddle is very loose, or another motion's. Its layer is crowded, and the value includes that strain or its relief. Its path was found by leading the etchant in along one line, and a free one may react elsewhere first.", "r²SCAN+rVV10": 0.12, "HSE06-D3(BJ)": 0.14, "rev-vdW-DF2": 0.12, "RPBE": 0.45, "ωB97M-V on a cluster": 0.01}, {"member": "Si(111), with one Cl on each top Si atom; site 1; (*Si)₂SiCl₂; bond to *Si (a back bond)", "note": "Its own record lists a doubt. A search for the etchant's first reaction there has a record of its own. One of its states has partly filled levels, and so no true spin state. In the surface before the step Cl74 lies 2.2 Å under Si46, where it may not get directly from the gas. Its layer is crowded, and the value includes that strain or its relief. In its product one of the surface's halogens bridges two atoms. Its path was found by leading the etchant in along one line, and a free one may react elsewhere first.", "r²SCAN+rVV10": 0.28, "CCSD(T) on a cluster": 0.68, "HSE06-D3(BJ)": 0.46, "rev-vdW-DF2": 0.17, "RPBE": 0.55, "ωB97M-V on a cluster": 0.57}, {"member": "Si₀.₅Ge₀.₅(100)-(2×1), with one Cl on each dimer atom; site 1; (*Ge)(*Si)SiCl₂; bond to *Ge (a back bond)", "note": "A path with no barrier was found. Its layer is crowded, and the value includes that strain or its relief. Its path was found by leading the etchant in along one line, and a free one may react elsewhere first."}, {"member": "Si₀.₅Ge₀.₅(100)-(2×1), with one Cl on each dimer atom; site 1; (*Ge)(*Si)SiCl₂; bond to *Si (a back bond)", "note": "A path with no barrier was found. A search for the etchant's first reaction there has a record of its own. Its layer is crowded, and the value includes that strain or its relief. Its path was found by leading the etchant in along one line, and a free one may react elsewhere first."}, {"member": "Si₀.₅Ge₀.₅(100)-(2×1), with one Cl on each dimer atom; site 2; (*Si)₂GeCl₂; bond to *Si (a back bond)", "note": "The etchant first binds elsewhere (Si42–Cl83), so the path starts from there. One of its states has partly filled levels, and so no true spin state. Its layer is crowded, and the value includes that strain or its relief."}, {"member": "Si₀.₅Ge₀.₅(100)-(2×1), with one Cl on each dimer atom; site 3; (*Ge)₂GeCl₂; bond to *Ge (a back bond)", "note": "A path with no barrier was found. Its layer is crowded, and the value includes that strain or its relief."}, {"member": "Si₀.₅Ge₀.₅(100)-(2×1), with one Cl on each dimer atom; site 4; (*Ge)₂SiCl₂; bond to *Ge (a back bond)", "note": "Its own record lists a doubt. Its saddle is very loose, or another motion's. Its path starts after some of the surface's atoms have changed their bonds, whose barrier wasn't calculated. Its layer is crowded, and the value includes that strain or its relief.", "r²SCAN+rVV10": 0.02, "HSE06-D3(BJ)": 0.02, "rev-vdW-DF2": 0.02, "RPBE": 0.16, "ωB97M-V on a cluster": -0.03}, {"member": "Si₀.₅Ge₀.₅(100)-(2×1), with one Cl on each dimer atom; site 5; (*Ge)(*Si)GeCl₂; bond to *Ge (a back bond)", "note": "Its own record lists a doubt. Its saddle is very loose, or another motion's. Its layer is crowded, and the value includes that strain or its relief.", "r²SCAN+rVV10": 0.11, "CCSD(T) on a cluster": 0.06, "HSE06-D3(BJ)": 0.17, "rev-vdW-DF2": 0.07, "RPBE": 0.32, "ωB97M-V on a cluster": 0.1}, {"member": "Si₀.₅Ge₀.₅(100)-(2×1), with one Cl on each dimer atom; site 5; (*Ge)(*Si)GeCl₂; bond to *Si (a back bond)", "note": "Its own record lists a doubt. Its saddle is very loose, or another motion's. Its layer is crowded, and the value includes that strain or its relief. Its path was found by leading the etchant in along one line, and a free one may react elsewhere first.", "r²SCAN+rVV10": 0.31, "CCSD(T) on a cluster": 0.12, "HSE06-D3(BJ)": 0.32, "RPBE": 0.58, "ωB97M-V on a cluster": 0.23}, {"member": "Si₀.₅Ge₀.₅(100)-(2×1), with one Cl on each dimer atom; site 6; (*Si)₂SiCl₂; bond to *Si (a back bond)", "note": "A path with no barrier was found. Its layer is crowded, and the value includes that strain or its relief. Its path was found by leading the etchant in along one line, and a free one may react elsewhere first."}]}, {"quantity": "the largest rise on the whole way from the reactants to the products, any desorption included, in eV", "methods_and_checks": [{"for": ["Ge(100)-(2×1), with one Cl on each dimer atom; site 1; (*Ge)₂GeCl₂; bond to *Ge (a back bond)", "Si(100)-(2×1), with one Cl on each dimer atom; site 1; (*Si)₂SiCl₂; bond to *Si (a back bond)", "Si(111), with one Cl on each top Si atom; site 1; (*Si)₂SiCl₂; bond to *Si (a back bond)", "Si₀.₅Ge₀.₅(100)-(2×1), with one Cl on each dimer atom; site 1; (*Ge)(*Si)SiCl₂; bond to *Ge (a back bond)", "Si₀.₅Ge₀.₅(100)-(2×1), with one Cl on each dimer atom; site 1; (*Ge)(*Si)SiCl₂; bond to *Si (a back bond)", "Si₀.₅Ge₀.₅(100)-(2×1), with one Cl on each dimer atom; site 3; (*Ge)₂GeCl₂; bond to *Ge (a back bond)", "Si₀.₅Ge₀.₅(100)-(2×1), with one Cl on each dimer atom; site 4; (*Ge)₂SiCl₂; bond to *Ge (a back bond)", "Si₀.₅Ge₀.₅(100)-(2×1), with one Cl on each dimer atom; site 5; (*Ge)(*Si)GeCl₂; bond to *Ge (a back bond)", "Si₀.₅Ge₀.₅(100)-(2×1), with one Cl on each dimer atom; site 5; (*Ge)(*Si)GeCl₂; bond to *Si (a back bond)", "Si₀.₅Ge₀.₅(100)-(2×1), with one Cl on each dimer atom; site 6; (*Si)₂SiCl₂; bond to *Si (a back bond)"], "about": "Plane-wave PAW DFT on slabs in the DFT code, with no zero-point terms. A learned potential proposed the structures, r²SCAN+rVV10 converged them, and any other method is a single point on those. For five abstractions of H from silanes and germane by H or Br atoms in the gas, whose measured activation energies are 0.03 to 0.22 eV, r²SCAN+rVV10 and HSE06-D3(BJ) gave no barrier, and CCSD(T) on r²SCAN+rVV10's paths was 67% too low, so all missed our mark. The highest step of one atom's removal didn't predict the measured activation energies of eight whole etches of Si and SiO₂, and missed our mark. Three of those, all by halogens or their atoms, had a stage for which no path to a stable product was found, and the other five were off by 0.8 eV on average (about 80%). RPBE has no dispersion term, so can put a state that dispersion binds, as it does a large adsorbed molecule, far too high. The methods' agreement is therefore also counted without it. A value “on a cluster” is a hybrid's on the slab, corrected to the named method on a cluster that is cut from it, and so isn't independent of that hybrid's."}, {"for": ["Si₀.₅Ge₀.₅(100)-(2×1), with one Cl on each dimer atom; site 2; (*Si)₂GeCl₂; bond to *Si (a back bond)"], "about": "Plane-wave PAW DFT on slabs in the DFT code, with no zero-point terms. A learned potential proposed the structures, r²SCAN+rVV10 converged them, and any other method is a single point on those. For five abstractions of H from silanes and germane by H or Br atoms in the gas, whose measured activation energies are 0.03 to 0.22 eV, r²SCAN+rVV10 and HSE06-D3(BJ) gave no barrier, and CCSD(T) on r²SCAN+rVV10's paths was 67% too low, so all missed our mark. The highest step of one atom's removal didn't predict the measured activation energies of eight whole etches of Si and SiO₂, and missed our mark. Three of those, all by halogens or their atoms, had a stage for which no path to a stable product was found, and the other five were off by 0.8 eV on average (about 80%). RPBE has no dispersion term, so can put a state that dispersion binds, as it does a large adsorbed molecule, far too high. The methods' agreement is therefore also counted without it."}], "members": [{"member": "Ge(100)-(2×1), with one Cl on each dimer atom; site 1; (*Ge)₂GeCl₂; bond to *Ge (a back bond)", "note": "Its own record lists a doubt. Its layer is crowded, and the value includes that strain or its relief. Its path was found by leading the etchant in along one line, and a free one may react elsewhere first.", "r²SCAN+rVV10": 0.11, "HSE06-D3(BJ)": 0.19, "rev-vdW-DF2": 0.09, "RPBE": 0.4, "ωB97M-V on a cluster": 0.22}, {"member": "Si(100)-(2×1), with one Cl on each dimer atom; site 1; (*Si)₂SiCl₂; bond to *Si (a back bond)", "note": "Its own record lists a doubt. Its saddle is very loose, or another motion's. Its layer is crowded, and the value includes that strain or its relief. Its path was found by leading the etchant in along one line, and a free one may react elsewhere first.", "r²SCAN+rVV10": 0.12, "HSE06-D3(BJ)": 0.14, "rev-vdW-DF2": 0.12, "RPBE": 0.45, "ωB97M-V on a cluster": 0.01}, {"member": "Si(111), with one Cl on each top Si atom; site 1; (*Si)₂SiCl₂; bond to *Si (a back bond)", "note": "Its own record lists a doubt. A search for the etchant's first reaction there has a record of its own. One of its states has partly filled levels, and so no true spin state. In the surface before the step Cl74 lies 2.2 Å under Si46, where it may not get directly from the gas. Its layer is crowded, and the value includes that strain or its relief. In its product one of the surface's halogens bridges two atoms. Its path was found by leading the etchant in along one line, and a free one may react elsewhere first.", "r²SCAN+rVV10": 0.28, "CCSD(T) on a cluster": 0.68, "HSE06-D3(BJ)": 0.46, "rev-vdW-DF2": 0.17, "RPBE": 0.55, "ωB97M-V on a cluster": 0.57}, {"member": "Si₀.₅Ge₀.₅(100)-(2×1), with one Cl on each dimer atom; site 1; (*Ge)(*Si)SiCl₂; bond to *Ge (a back bond)", "note": "A path with no barrier was found. The rise from the adsorbed complex is unknown. Its layer is crowded, and the value includes that strain or its relief. Its path was found by leading the etchant in along one line, and a free one may react elsewhere first."}, {"member": "Si₀.₅Ge₀.₅(100)-(2×1), with one Cl on each dimer atom; site 1; (*Ge)(*Si)SiCl₂; bond to *Si (a back bond)", "note": "A path with no barrier was found. The rise from the adsorbed complex is unknown. A search for the etchant's first reaction there has a record of its own. Its layer is crowded, and the value includes that strain or its relief. Its path was found by leading the etchant in along one line, and a free one may react elsewhere first."}, {"member": "Si₀.₅Ge₀.₅(100)-(2×1), with one Cl on each dimer atom; site 2; (*Si)₂GeCl₂; bond to *Si (a back bond)", "note": "The etchant first binds elsewhere (Si42–Cl83), so the path starts from there. One of its states has partly filled levels, and so no true spin state. Its layer is crowded, and the value includes that strain or its relief."}, {"member": "Si₀.₅Ge₀.₅(100)-(2×1), with one Cl on each dimer atom; site 3; (*Ge)₂GeCl₂; bond to *Ge (a back bond)", "note": "A path with no barrier was found. The rise from the adsorbed complex is unknown. Its layer is crowded, and the value includes that strain or its relief."}, {"member": "Si₀.₅Ge₀.₅(100)-(2×1), with one Cl on each dimer atom; site 4; (*Ge)₂SiCl₂; bond to *Ge (a back bond)", "note": "Its own record lists a doubt. Its saddle is very loose, or another motion's. Its path starts after some of the surface's atoms have changed their bonds, whose barrier wasn't calculated. Its layer is crowded, and the value includes that strain or its relief.", "r²SCAN+rVV10": 0.02, "HSE06-D3(BJ)": 0.02, "rev-vdW-DF2": 0.02, "RPBE": 0.16, "ωB97M-V on a cluster": -0.03}, {"member": "Si₀.₅Ge₀.₅(100)-(2×1), with one Cl on each dimer atom; site 5; (*Ge)(*Si)GeCl₂; bond to *Ge (a back bond)", "note": "Its own record lists a doubt. Its saddle is very loose, or another motion's. Its layer is crowded, and the value includes that strain or its relief.", "r²SCAN+rVV10": 0.11, "CCSD(T) on a cluster": 0.06, "HSE06-D3(BJ)": 0.17, "rev-vdW-DF2": 0.07, "RPBE": 0.32, "ωB97M-V on a cluster": 0.1}, {"member": "Si₀.₅Ge₀.₅(100)-(2×1), with one Cl on each dimer atom; site 5; (*Ge)(*Si)GeCl₂; bond to *Si (a back bond)", "note": "Its own record lists a doubt. Its saddle is very loose, or another motion's. Its layer is crowded, and the value includes that strain or its relief. Its path was found by leading the etchant in along one line, and a free one may react elsewhere first.", "r²SCAN+rVV10": 0.31, "CCSD(T) on a cluster": 0.12, "HSE06-D3(BJ)": 0.32, "RPBE": 0.58, "ωB97M-V on a cluster": 0.23}, {"member": "Si₀.₅Ge₀.₅(100)-(2×1), with one Cl on each dimer atom; site 6; (*Si)₂SiCl₂; bond to *Si (a back bond)", "note": "A path with no barrier was found. The rise from the adsorbed complex is unknown. Its layer is crowded, and the value includes that strain or its relief. Its path was found by leading the etchant in along one line, and a free one may react elsewhere first."}]}, {"quantity": "the saddle's energy from the gas, in eV", "methods_and_checks": [{"for": ["Ge(100)-(2×1), with one Cl on each dimer atom; site 1; (*Ge)₂GeCl₂; bond to *Ge (a back bond)", "Si(100)-(2×1), with one Cl on each dimer atom; site 1; (*Si)₂SiCl₂; bond to *Si (a back bond)", "Si(111), with one Cl on each top Si atom; site 1; (*Si)₂SiCl₂; bond to *Si (a back bond)", "Si₀.₅Ge₀.₅(100)-(2×1), with one Cl on each dimer atom; site 1; (*Ge)(*Si)SiCl₂; bond to *Ge (a back bond)", "Si₀.₅Ge₀.₅(100)-(2×1), with one Cl on each dimer atom; site 1; (*Ge)(*Si)SiCl₂; bond to *Si (a back bond)", "Si₀.₅Ge₀.₅(100)-(2×1), with one Cl on each dimer atom; site 3; (*Ge)₂GeCl₂; bond to *Ge (a back bond)", "Si₀.₅Ge₀.₅(100)-(2×1), with one Cl on each dimer atom; site 4; (*Ge)₂SiCl₂; bond to *Ge (a back bond)", "Si₀.₅Ge₀.₅(100)-(2×1), with one Cl on each dimer atom; site 5; (*Ge)(*Si)GeCl₂; bond to *Ge (a back bond)", "Si₀.₅Ge₀.₅(100)-(2×1), with one Cl on each dimer atom; site 5; (*Ge)(*Si)GeCl₂; bond to *Si (a back bond)", "Si₀.₅Ge₀.₅(100)-(2×1), with one Cl on each dimer atom; site 6; (*Si)₂SiCl₂; bond to *Si (a back bond)"], "about": "Plane-wave PAW DFT on slabs in the DFT code, with no zero-point terms. A learned potential proposed the structures, r²SCAN+rVV10 converged them, and any other method is a single point on those. For five abstractions of H from silanes and germane by H or Br atoms in the gas, whose measured activation energies are 0.03 to 0.22 eV, r²SCAN+rVV10 and HSE06-D3(BJ) gave no barrier, and CCSD(T) on r²SCAN+rVV10's paths was 67% too low, so all missed our mark. The highest step of one atom's removal didn't predict the measured activation energies of eight whole etches of Si and SiO₂, and missed our mark. Three of those, all by halogens or their atoms, had a stage for which no path to a stable product was found, and the other five were off by 0.8 eV on average (about 80%). RPBE has no dispersion term, so can put a state that dispersion binds, as it does a large adsorbed molecule, far too high. The methods' agreement is therefore also counted without it. A value “on a cluster” is a hybrid's on the slab, corrected to the named method on a cluster that is cut from it, and so isn't independent of that hybrid's."}, {"for": ["Si₀.₅Ge₀.₅(100)-(2×1), with one Cl on each dimer atom; site 2; (*Si)₂GeCl₂; bond to *Si (a back bond)"], "about": "Plane-wave PAW DFT on slabs in the DFT code, with no zero-point terms. A learned potential proposed the structures, r²SCAN+rVV10 converged them, and any other method is a single point on those. For five abstractions of H from silanes and germane by H or Br atoms in the gas, whose measured activation energies are 0.03 to 0.22 eV, r²SCAN+rVV10 and HSE06-D3(BJ) gave no barrier, and CCSD(T) on r²SCAN+rVV10's paths was 67% too low, so all missed our mark. The highest step of one atom's removal didn't predict the measured activation energies of eight whole etches of Si and SiO₂, and missed our mark. Three of those, all by halogens or their atoms, had a stage for which no path to a stable product was found, and the other five were off by 0.8 eV on average (about 80%). RPBE has no dispersion term, so can put a state that dispersion binds, as it does a large adsorbed molecule, far too high. The methods' agreement is therefore also counted without it."}], "members": [{"member": "Ge(100)-(2×1), with one Cl on each dimer atom; site 1; (*Ge)₂GeCl₂; bond to *Ge (a back bond)", "note": "Its own record lists a doubt. Its layer is crowded, and the value includes that strain or its relief. Its path was found by leading the etchant in along one line, and a free one may react elsewhere first.", "r²SCAN+rVV10": -0.24, "HSE06-D3(BJ)": -0.09, "rev-vdW-DF2": -0.39, "RPBE": 0.26, "ωB97M-V on a cluster": -0.02}, {"member": "Si(100)-(2×1), with one Cl on each dimer atom; site 1; (*Si)₂SiCl₂; bond to *Si (a back bond)", "note": "Its own record lists a doubt. Its saddle is very loose, or another motion's. Its layer is crowded, and the value includes that strain or its relief. Its path was found by leading the etchant in along one line, and a free one may react elsewhere first.", "r²SCAN+rVV10": -0.32, "HSE06-D3(BJ)": -0.19, "rev-vdW-DF2": -0.45, "RPBE": 0.13, "ωB97M-V on a cluster": -0.12}, {"member": "Si(111), with one Cl on each top Si atom; site 1; (*Si)₂SiCl₂; bond to *Si (a back bond)", "note": "Its own record lists a doubt. A search for the etchant's first reaction there has a record of its own. One of its states has partly filled levels, and so no true spin state. In the surface before the step Cl74 lies 2.2 Å under Si46, where it may not get directly from the gas. Its layer is crowded, and the value includes that strain or its relief. In its product one of the surface's halogens bridges two atoms. Its path was found by leading the etchant in along one line, and a free one may react elsewhere first.", "r²SCAN+rVV10": -0.11, "CCSD(T) on a cluster": 0.56, "HSE06-D3(BJ)": 0.15, "RPBE": 0.33, "ωB97M-V on a cluster": 0.37}, {"member": "Si₀.₅Ge₀.₅(100)-(2×1), with one Cl on each dimer atom; site 1; (*Ge)(*Si)SiCl₂; bond to *Ge (a back bond)", "note": "A path with no barrier was found. Its layer is crowded, and the value includes that strain or its relief. Its path was found by leading the etchant in along one line, and a free one may react elsewhere first."}, {"member": "Si₀.₅Ge₀.₅(100)-(2×1), with one Cl on each dimer atom; site 1; (*Ge)(*Si)SiCl₂; bond to *Si (a back bond)", "note": "A path with no barrier was found. A search for the etchant's first reaction there has a record of its own. Its layer is crowded, and the value includes that strain or its relief. Its path was found by leading the etchant in along one line, and a free one may react elsewhere first."}, {"member": "Si₀.₅Ge₀.₅(100)-(2×1), with one Cl on each dimer atom; site 2; (*Si)₂GeCl₂; bond to *Si (a back bond)", "note": "The etchant first binds elsewhere (Si42–Cl83), so the path starts from there. One of its states has partly filled levels, and so no true spin state. Its layer is crowded, and the value includes that strain or its relief."}, {"member": "Si₀.₅Ge₀.₅(100)-(2×1), with one Cl on each dimer atom; site 3; (*Ge)₂GeCl₂; bond to *Ge (a back bond)", "note": "A path with no barrier was found. Its layer is crowded, and the value includes that strain or its relief."}, {"member": "Si₀.₅Ge₀.₅(100)-(2×1), with one Cl on each dimer atom; site 4; (*Ge)₂SiCl₂; bond to *Ge (a back bond)", "note": "Its own record lists a doubt. Its saddle is very loose, or another motion's. Its path starts after some of the surface's atoms have changed their bonds, whose barrier wasn't calculated. Its layer is crowded, and the value includes that strain or its relief.", "r²SCAN+rVV10": -0.41, "HSE06-D3(BJ)": -0.28, "rev-vdW-DF2": -0.57, "RPBE": -0.16, "ωB97M-V on a cluster": -0.14}, {"member": "Si₀.₅Ge₀.₅(100)-(2×1), with one Cl on each dimer atom; site 5; (*Ge)(*Si)GeCl₂; bond to *Ge (a back bond)", "note": "Its own record lists a doubt. Its saddle is very loose, or another motion's. Its layer is crowded, and the value includes that strain or its relief.", "r²SCAN+rVV10": -0.31, "CCSD(T) on a cluster": -0.07, "HSE06-D3(BJ)": -0.16, "rev-vdW-DF2": -0.46, "RPBE": 0.12, "ωB97M-V on a cluster": -0.12}, {"member": "Si₀.₅Ge₀.₅(100)-(2×1), with one Cl on each dimer atom; site 5; (*Ge)(*Si)GeCl₂; bond to *Si (a back bond)", "note": "Its own record lists a doubt. Its saddle is very loose, or another motion's. Its layer is crowded, and the value includes that strain or its relief. Its path was found by leading the etchant in along one line, and a free one may react elsewhere first.", "r²SCAN+rVV10": -0.12, "CCSD(T) on a cluster": -0.01, "HSE06-D3(BJ)": -0.01, "rev-vdW-DF2": -0.19, "RPBE": 0.39, "ωB97M-V on a cluster": 0.01}, {"member": "Si₀.₅Ge₀.₅(100)-(2×1), with one Cl on each dimer atom; site 6; (*Si)₂SiCl₂; bond to *Si (a back bond)", "note": "A path with no barrier was found. Its layer is crowded, and the value includes that strain or its relief. Its path was found by leading the etchant in along one line, and a free one may react elsewhere first."}]}, {"quantity": "the adsorption energy, in eV", "methods_and_checks": [{"for": ["Ge(100)-(2×1), with one Cl on each dimer atom; site 1; (*Ge)₂GeCl₂; bond to *Ge (a back bond)", "Si(100)-(2×1), with one Cl on each dimer atom; site 1; (*Si)₂SiCl₂; bond to *Si (a back bond)", "Si(111), with one Cl on each top Si atom; site 1; (*Si)₂SiCl₂; bond to *Si (a back bond)", "Si₀.₅Ge₀.₅(100)-(2×1), with one Cl on each dimer atom; site 1; (*Ge)(*Si)SiCl₂; bond to *Ge (a back bond)", "Si₀.₅Ge₀.₅(100)-(2×1), with one Cl on each dimer atom; site 1; (*Ge)(*Si)SiCl₂; bond to *Si (a back bond)", "Si₀.₅Ge₀.₅(100)-(2×1), with one Cl on each dimer atom; site 3; (*Ge)₂GeCl₂; bond to *Ge (a back bond)", "Si₀.₅Ge₀.₅(100)-(2×1), with one Cl on each dimer atom; site 4; (*Ge)₂SiCl₂; bond to *Ge (a back bond)", "Si₀.₅Ge₀.₅(100)-(2×1), with one Cl on each dimer atom; site 5; (*Ge)(*Si)GeCl₂; bond to *Ge (a back bond)", "Si₀.₅Ge₀.₅(100)-(2×1), with one Cl on each dimer atom; site 5; (*Ge)(*Si)GeCl₂; bond to *Si (a back bond)", "Si₀.₅Ge₀.₅(100)-(2×1), with one Cl on each dimer atom; site 6; (*Si)₂SiCl₂; bond to *Si (a back bond)"], "about": "Plane-wave PAW DFT on slabs in the DFT code, with no zero-point terms. A learned potential proposed the structures, r²SCAN+rVV10 converged them, and any other method is a single point on those. For five abstractions of H from silanes and germane by H or Br atoms in the gas, whose measured activation energies are 0.03 to 0.22 eV, r²SCAN+rVV10 and HSE06-D3(BJ) gave no barrier, and CCSD(T) on r²SCAN+rVV10's paths was 67% too low, so all missed our mark. The highest step of one atom's removal didn't predict the measured activation energies of eight whole etches of Si and SiO₂, and missed our mark. Three of those, all by halogens or their atoms, had a stage for which no path to a stable product was found, and the other five were off by 0.8 eV on average (about 80%). RPBE has no dispersion term, so can put a state that dispersion binds, as it does a large adsorbed molecule, far too high. The methods' agreement is therefore also counted without it. A value “on a cluster” is a hybrid's on the slab, corrected to the named method on a cluster that is cut from it, and so isn't independent of that hybrid's."}, {"for": ["Si₀.₅Ge₀.₅(100)-(2×1), with one Cl on each dimer atom; site 2; (*Si)₂GeCl₂; bond to *Si (a back bond)"], "about": "Plane-wave PAW DFT on slabs in the DFT code, with no zero-point terms. A learned potential proposed the structures, r²SCAN+rVV10 converged them, and any other method is a single point on those. For five abstractions of H from silanes and germane by H or Br atoms in the gas, whose measured activation energies are 0.03 to 0.22 eV, r²SCAN+rVV10 and HSE06-D3(BJ) gave no barrier, and CCSD(T) on r²SCAN+rVV10's paths was 67% too low, so all missed our mark. The highest step of one atom's removal didn't predict the measured activation energies of eight whole etches of Si and SiO₂, and missed our mark. Three of those, all by halogens or their atoms, had a stage for which no path to a stable product was found, and the other five were off by 0.8 eV on average (about 80%). RPBE has no dispersion term, so can put a state that dispersion binds, as it does a large adsorbed molecule, far too high. The methods' agreement is therefore also counted without it."}], "members": [{"member": "Ge(100)-(2×1), with one Cl on each dimer atom; site 1; (*Ge)₂GeCl₂; bond to *Ge (a back bond)", "note": "Its own record lists a doubt. Its layer is crowded, and the value includes that strain or its relief.", "HSE06-D3(BJ)": -0.27, "rev-vdW-DF2": -0.47, "RPBE": -0.13, "ωB97M-V on a cluster": -0.24}, {"member": "Si(100)-(2×1), with one Cl on each dimer atom; site 1; (*Si)₂SiCl₂; bond to *Si (a back bond)", "note": "Its own record lists a doubt. Its layer is crowded, and the value includes that strain or its relief.", "r²SCAN+rVV10": -0.44, "HSE06-D3(BJ)": -0.33, "rev-vdW-DF2": -0.58, "RPBE": -0.31, "ωB97M-V on a cluster": -0.13}, {"member": "Si(111), with one Cl on each top Si atom; site 1; (*Si)₂SiCl₂; bond to *Si (a back bond)", "note": "Its own record lists a doubt. A search for the etchant's first reaction there has a record of its own. One of its states has partly filled levels, and so no true spin state. In the surface before the step Cl74 lies 2.2 Å under Si46, where it may not get directly from the gas. Its layer is crowded, and the value includes that strain or its relief. In its product one of the surface's halogens bridges two atoms.", "r²SCAN+rVV10": -0.4, "CCSD(T) on a cluster": -0.12, "HSE06-D3(BJ)": -0.31, "rev-vdW-DF2": -0.52, "RPBE": -0.22, "ωB97M-V on a cluster": -0.2}, {"member": "Si₀.₅Ge₀.₅(100)-(2×1), with one Cl on each dimer atom; site 1; (*Ge)(*Si)SiCl₂; bond to *Ge (a back bond)", "note": "Its own record lists a doubt. Its layer is crowded, and the value includes that strain or its relief.", "r²SCAN+rVV10": -0.42, "CCSD(T) on a cluster": -0.12, "HSE06-D3(BJ)": -0.29, "rev-vdW-DF2": -0.56, "RPBE": 0.14, "ωB97M-V on a cluster": -0.23}, {"member": "Si₀.₅Ge₀.₅(100)-(2×1), with one Cl on each dimer atom; site 1; (*Ge)(*Si)SiCl₂; bond to *Si (a back bond)", "note": "Its own record lists a doubt. A search for the etchant's first reaction there has a record of its own. Its layer is crowded, and the value includes that strain or its relief.", "CCSD(T) on a cluster": -0.22, "HSE06-D3(BJ)": -0.27, "rev-vdW-DF2": -0.46, "RPBE": -0.15, "ωB97M-V on a cluster": -0.24}, {"member": "Si₀.₅Ge₀.₅(100)-(2×1), with one Cl on each dimer atom; site 2; (*Si)₂GeCl₂; bond to *Si (a back bond)", "note": "Its own record lists a doubt. One of its states has partly filled levels, and so no true spin state. Its layer is crowded, and the value includes that strain or its relief.", "r²SCAN+rVV10": -0.29, "HSE06-D3(BJ)": -0.22, "rev-vdW-DF2": -0.41, "RPBE": -0.12}, {"member": "Si₀.₅Ge₀.₅(100)-(2×1), with one Cl on each dimer atom; site 3; (*Ge)₂GeCl₂; bond to *Ge (a back bond)", "note": "Its own record lists a doubt. Its layer is crowded, and the value includes that strain or its relief.", "r²SCAN+rVV10": -0.42, "CCSD(T) on a cluster": -0.28, "HSE06-D3(BJ)": -0.34, "rev-vdW-DF2": -0.57, "RPBE": -0.31, "ωB97M-V on a cluster": -0.31}, {"member": "Si₀.₅Ge₀.₅(100)-(2×1), with one Cl on each dimer atom; site 4; (*Ge)₂SiCl₂; bond to *Ge (a back bond)", "note": "Its own record lists a doubt. Its path starts after some of the surface's atoms have changed their bonds, whose barrier wasn't calculated. Its layer is crowded, and the value includes that strain or its relief.", "r²SCAN+rVV10": -0.43, "HSE06-D3(BJ)": -0.3, "rev-vdW-DF2": -0.59, "RPBE": -0.32, "ωB97M-V on a cluster": -0.11}, {"member": "Si₀.₅Ge₀.₅(100)-(2×1), with one Cl on each dimer atom; site 5; (*Ge)(*Si)GeCl₂; bond to *Ge (a back bond)", "note": "Its own record lists a doubt. Its layer is crowded, and the value includes that strain or its relief.", "r²SCAN+rVV10": -0.43, "CCSD(T) on a cluster": -0.13, "HSE06-D3(BJ)": -0.33, "rev-vdW-DF2": -0.54, "RPBE": -0.2, "ωB97M-V on a cluster": -0.22}, {"member": "Si₀.₅Ge₀.₅(100)-(2×1), with one Cl on each dimer atom; site 5; (*Ge)(*Si)GeCl₂; bond to *Si (a back bond)", "note": "Its own record lists a doubt. Its layer is crowded, and the value includes that strain or its relief.", "r²SCAN+rVV10": -0.43, "CCSD(T) on a cluster": -0.12, "HSE06-D3(BJ)": -0.33, "rev-vdW-DF2": -0.54, "RPBE": -0.2, "ωB97M-V on a cluster": -0.22}, {"member": "Si₀.₅Ge₀.₅(100)-(2×1), with one Cl on each dimer atom; site 6; (*Si)₂SiCl₂; bond to *Si (a back bond)", "note": "Its own record lists a doubt. Its layer is crowded, and the value includes that strain or its relief.", "r²SCAN+rVV10": -0.43, "CCSD(T) on a cluster": -0.17, "HSE06-D3(BJ)": -0.31, "rev-vdW-DF2": -0.52, "RPBE": 0.14, "ωB97M-V on a cluster": -0.25}]}, {"quantity": "the reaction energy, in eV", "methods_and_checks": [{"for": ["Ge(100)-(2×1), with one Cl on each dimer atom; site 1; (*Ge)₂GeCl₂; bond to *Ge (a back bond)", "Si(100)-(2×1), with one Cl on each dimer atom; site 1; (*Si)₂SiCl₂; bond to *Si (a back bond)", "Si(111), with one Cl on each top Si atom; site 1; (*Si)₂SiCl₂; bond to *Si (a back bond)", "Si₀.₅Ge₀.₅(100)-(2×1), with one Cl on each dimer atom; site 1; (*Ge)(*Si)SiCl₂; bond to *Ge (a back bond)", "Si₀.₅Ge₀.₅(100)-(2×1), with one Cl on each dimer atom; site 1; (*Ge)(*Si)SiCl₂; bond to *Si (a back bond)", "Si₀.₅Ge₀.₅(100)-(2×1), with one Cl on each dimer atom; site 3; (*Ge)₂GeCl₂; bond to *Ge (a back bond)", "Si₀.₅Ge₀.₅(100)-(2×1), with one Cl on each dimer atom; site 4; (*Ge)₂SiCl₂; bond to *Ge (a back bond)", "Si₀.₅Ge₀.₅(100)-(2×1), with one Cl on each dimer atom; site 5; (*Ge)(*Si)GeCl₂; bond to *Ge (a back bond)", "Si₀.₅Ge₀.₅(100)-(2×1), with one Cl on each dimer atom; site 5; (*Ge)(*Si)GeCl₂; bond to *Si (a back bond)", "Si₀.₅Ge₀.₅(100)-(2×1), with one Cl on each dimer atom; site 6; (*Si)₂SiCl₂; bond to *Si (a back bond)"], "about": "Plane-wave PAW DFT on slabs in the DFT code, with no zero-point terms. A learned potential proposed the structures, r²SCAN+rVV10 converged them, and any other method is a single point on those. For five abstractions of H from silanes and germane by H or Br atoms in the gas, whose measured activation energies are 0.03 to 0.22 eV, r²SCAN+rVV10 and HSE06-D3(BJ) gave no barrier, and CCSD(T) on r²SCAN+rVV10's paths was 67% too low, so all missed our mark. The highest step of one atom's removal didn't predict the measured activation energies of eight whole etches of Si and SiO₂, and missed our mark. Three of those, all by halogens or their atoms, had a stage for which no path to a stable product was found, and the other five were off by 0.8 eV on average (about 80%). RPBE has no dispersion term, so can put a state that dispersion binds, as it does a large adsorbed molecule, far too high. The methods' agreement is therefore also counted without it. A value “on a cluster” is a hybrid's on the slab, corrected to the named method on a cluster that is cut from it, and so isn't independent of that hybrid's."}, {"for": ["Si₀.₅Ge₀.₅(100)-(2×1), with one Cl on each dimer atom; site 2; (*Si)₂GeCl₂; bond to *Si (a back bond)"], "about": "Plane-wave PAW DFT on slabs in the DFT code, with no zero-point terms. A learned potential proposed the structures, r²SCAN+rVV10 converged them, and any other method is a single point on those. For five abstractions of H from silanes and germane by H or Br atoms in the gas, whose measured activation energies are 0.03 to 0.22 eV, r²SCAN+rVV10 and HSE06-D3(BJ) gave no barrier, and CCSD(T) on r²SCAN+rVV10's paths was 67% too low, so all missed our mark. The highest step of one atom's removal didn't predict the measured activation energies of eight whole etches of Si and SiO₂, and missed our mark. Three of those, all by halogens or their atoms, had a stage for which no path to a stable product was found, and the other five were off by 0.8 eV on average (about 80%). RPBE has no dispersion term, so can put a state that dispersion binds, as it does a large adsorbed molecule, far too high. The methods' agreement is therefore also counted without it."}], "members": [{"member": "Ge(100)-(2×1), with one Cl on each dimer atom; site 1; (*Ge)₂GeCl₂; bond to *Ge (a back bond)", "note": "Its own record lists a doubt. Its layer is crowded, and the value includes that strain or its relief.", "r²SCAN+rVV10": -2.29, "HSE06-D3(BJ)": -2.21, "rev-vdW-DF2": -2.22, "RPBE": -1.73, "ωB97M-V on a cluster": -2.26}, {"member": "Si(100)-(2×1), with one Cl on each dimer atom; site 1; (*Si)₂SiCl₂; bond to *Si (a back bond)", "note": "Its own record lists a doubt. Its layer is crowded, and the value includes that strain or its relief.", "r²SCAN+rVV10": -2.63, "HSE06-D3(BJ)": -2.57, "rev-vdW-DF2": -2.47, "RPBE": -1.9, "ωB97M-V on a cluster": -2.58}, {"member": "Si(111), with one Cl on each top Si atom; site 1; (*Si)₂SiCl₂; bond to *Si (a back bond)", "note": "Its own record lists a doubt. A search for the etchant's first reaction there has a record of its own. One of its states has partly filled levels, and so no true spin state. In the surface before the step Cl74 lies 2.2 Å under Si46, where it may not get directly from the gas. Its layer is crowded, and the value includes that strain or its relief. In its product one of the surface's halogens bridges two atoms.", "r²SCAN+rVV10": -2.57, "HSE06-D3(BJ)": -2.21, "rev-vdW-DF2": -2.58, "RPBE": -2.24}, {"member": "Si₀.₅Ge₀.₅(100)-(2×1), with one Cl on each dimer atom; site 1; (*Ge)(*Si)SiCl₂; bond to *Ge (a back bond)", "note": "Its own record lists a doubt. Its layer is crowded, and the value includes that strain or its relief.", "r²SCAN+rVV10": -2.43, "CCSD(T) on a cluster": -2.21, "HSE06-D3(BJ)": -2.34, "rev-vdW-DF2": -2.26, "RPBE": -1.64, "ωB97M-V on a cluster": -2.41}, {"member": "Si₀.₅Ge₀.₅(100)-(2×1), with one Cl on each dimer atom; site 1; (*Ge)(*Si)SiCl₂; bond to *Si (a back bond)", "note": "Its own record lists a doubt. A search for the etchant's first reaction there has a record of its own. Its layer is crowded, and the value includes that strain or its relief.", "r²SCAN+rVV10": -2.56, "HSE06-D3(BJ)": -2.52, "rev-vdW-DF2": -2.37, "RPBE": -1.81}, {"member": "Si₀.₅Ge₀.₅(100)-(2×1), with one Cl on each dimer atom; site 2; (*Si)₂GeCl₂; bond to *Si (a back bond)", "note": "Its own record lists a doubt. One of its states has partly filled levels, and so no true spin state. Its layer is crowded, and the value includes that strain or its relief. It's to the lowest product found, which is at another bond or site than the path. The path's own is -2.05 eV in r²SCAN+rVV10.", "r²SCAN+rVV10": -2.26, "HSE06-D3(BJ)": -2.2, "rev-vdW-DF2": -2.11, "RPBE": -1.6}, {"member": "Si₀.₅Ge₀.₅(100)-(2×1), with one Cl on each dimer atom; site 3; (*Ge)₂GeCl₂; bond to *Ge (a back bond)", "note": "Its own record lists a doubt. Its layer is crowded, and the value includes that strain or its relief.", "r²SCAN+rVV10": -2.39, "CCSD(T) on a cluster": -2.19, "HSE06-D3(BJ)": -2.33, "rev-vdW-DF2": -2.28, "RPBE": -1.78, "ωB97M-V on a cluster": -2.39}, {"member": "Si₀.₅Ge₀.₅(100)-(2×1), with one Cl on each dimer atom; site 4; (*Ge)₂SiCl₂; bond to *Ge (a back bond)", "note": "Its own record lists a doubt. Its path starts after some of the surface's atoms have changed their bonds, whose barrier wasn't calculated. Its layer is crowded, and the value includes that strain or its relief.", "r²SCAN+rVV10": -2.75, "HSE06-D3(BJ)": -2.67, "rev-vdW-DF2": -2.64, "RPBE": -2.13, "ωB97M-V on a cluster": -2.77}, {"member": "Si₀.₅Ge₀.₅(100)-(2×1), with one Cl on each dimer atom; site 5; (*Ge)(*Si)GeCl₂; bond to *Ge (a back bond)", "note": "Its own record lists a doubt. Its layer is crowded, and the value includes that strain or its relief.", "r²SCAN+rVV10": -2.09, "CCSD(T) on a cluster": -1.89, "HSE06-D3(BJ)": -1.99, "rev-vdW-DF2": -1.94, "RPBE": -1.33, "ωB97M-V on a cluster": -2.06}, {"member": "Si₀.₅Ge₀.₅(100)-(2×1), with one Cl on each dimer atom; site 5; (*Ge)(*Si)GeCl₂; bond to *Si (a back bond)", "note": "Its own record lists a doubt. Its layer is crowded, and the value includes that strain or its relief.", "r²SCAN+rVV10": -2.24, "CCSD(T) on a cluster": -2.03, "HSE06-D3(BJ)": -2.17, "rev-vdW-DF2": -2.09, "RPBE": -1.52, "ωB97M-V on a cluster": -2.14}, {"member": "Si₀.₅Ge₀.₅(100)-(2×1), with one Cl on each dimer atom; site 6; (*Si)₂SiCl₂; bond to *Si (a back bond)", "note": "Its own record lists a doubt. Its layer is crowded, and the value includes that strain or its relief. It's to the lowest product found, which is at another bond or site than the path. The path's own is -2.29 eV in r²SCAN+rVV10.", "r²SCAN+rVV10": -2.51, "CCSD(T) on a cluster": -2.33, "HSE06-D3(BJ)": -2.45, "rev-vdW-DF2": -2.3, "RPBE": -1.69, "ωB97M-V on a cluster": -2.46}], "agreement": {"margin": 0.03, "all methods but RPBE and ωB97M-V on a cluster and CCSD(T) on a cluster": {"on_each_member's_sign": {"agree": 11, "disagree": 0}, "on_each_pair's_order": {"agree": 44, "disagree": 5, "too_close_to_tell": 6}}, "all methods": {"on_each_member's_sign": {"agree": 11, "disagree": 0}, "on_each_pair's_order": {"agree": 40, "disagree": 10, "too_close_to_tell": 5}}, "HSE06-D3(BJ) against r²SCAN+rVV10": {"on_each_member's_sign": {"agree": 11, "disagree": 0}, "on_each_pair's_order": {"agree": 46, "disagree": 3, "too_close_to_tell": 6}, "mean_difference": 0.0964, "mean_absolute_difference_as_percent_of_the_mean_size": 4.0, "mean_absolute_difference_in_changes_between_members_as_percent_of_their_mean_size": 29.6}, "rev-vdW-DF2 against r²SCAN+rVV10": {"on_each_member's_sign": {"agree": 11, "disagree": 0}, "on_each_pair's_order": {"agree": 49, "disagree": 1, "too_close_to_tell": 5}, "mean_difference": 0.133, "mean_absolute_difference_as_percent_of_the_mean_size": 5.5, "mean_absolute_difference_in_changes_between_members_as_percent_of_their_mean_size": 28.8}, "RPBE against r²SCAN+rVV10": {"on_each_member's_sign": {"agree": 11, "disagree": 0}, "on_each_pair's_order": {"agree": 45, "disagree": 6, "too_close_to_tell": 4}, "mean_difference": 0.668, "mean_absolute_difference_as_percent_of_the_mean_size": 27.5, "mean_absolute_difference_in_changes_between_members_as_percent_of_their_mean_size": 64.3}, "ωB97M-V on a cluster against r²SCAN+rVV10": {"on_each_member's_sign": {"agree": 8, "disagree": 0}, "on_each_pair's_order": {"agree": 27, "disagree": 0, "too_close_to_tell": 1}, "mean_difference": 0.0325, "mean_absolute_difference_as_percent_of_the_mean_size": 1.6, "mean_absolute_difference_in_changes_between_members_as_percent_of_their_mean_size": 16.2}, "CCSD(T) on a cluster against r²SCAN+rVV10": {"on_each_member's_sign": {"agree": 5, "disagree": 0}, "on_each_pair's_order": {"agree": 9, "disagree": 0, "too_close_to_tell": 1}, "mean_difference": 0.202, "mean_absolute_difference_as_percent_of_the_mean_size": 8.7, "mean_absolute_difference_in_changes_between_members_as_percent_of_their_mean_size": 8.7}}}]}